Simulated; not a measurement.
{"material": "amorphous HfTiO₄ on 4H-SiC", "family": "amorphous insulators on GaN and silicon carbide", "design": {"channel": "4H-SiC", "host": "Hf", "guest": "Ti", "share": 0.5, "nitrogen": 0}, "what": "one periodic stack of amorphous HfTiO₄ and 4H-SiC(0001), with two interfaces", "formula": "Hf16Ti16C120H24O76Si120", "method": "Quenched from the melt with the learned potential PET-MAD, and partly relaxed in r²SCAN with the channel's inner planes held. The barriers use this stack's line-up, HSE06 edges for the channel, and dielectric-dependent PBE0 edges for the vibrating glass. The channel is two mirrored halves, whose backs are capped with hydrogen and face each other across a gap.", "check_against_measurements": {"summary": "Barriers for holes were compared with 18 photoemission values from three groups, mostly of simple oxides on GaN. A change of insulator within one group's values was 0.63 eV off, against 1.03 eV for predicting no change, but among the metal oxides alone it was hardly better than predicting no change. Barriers for electrons failed the same check (1.6 eV off, no better than no change), and oxynitrides, the interface's own dipole and the other properties are unchecked.", "properties": {"barrier for holes": {"bar": "missed, with an error in a change of 0.63 eV, where 0.5 was allowed and predicting no change gives 1.03", "least_change_taken_as_resolved": "0.65 eV"}}, "failed": {"barrier for electrons": "an error in a change of 1.63 eV, against a bar of 0.50 and 1.60 for predicting no change"}}, "known_limit": "Against 12 measured cases on GaN and SiC, ten of this method's conduction edges were within about 0.8 eV, as often high as low. MgO's was about 3 eV too low, and that of an oxide of Al and Ti 1.5 eV too high. So a change in the barrier for electrons between insulators was no better than predicting none.", "caveats": ["By our own rule, a cell is partly crystallised if its cations' strongest Bragg peak is over half a perfect crystal's. Glassy ones have 0.15 to 0.4 of it, and some lie between.", "The hybrid's gaps of these glasses can miss those of real films by about 2 eV either way. Silica's is 9.9 eV against a measured 8.9 (Afanas'ev and Stesmans, 2000), and MgO's barriers on GaN are 2.3 eV for holes and 0.1 for electrons, against a measured 1.2 and 2.8 (Supardan and colleagues, 2019)."], "against_photoemission": "This very pair wasn't compared. In the check's Al₂Hf₂O₇ on 4H-SiC, the insulator's conduction edge over the channel's valence edge is 0.24 eV below one group's measured value, and the barrier for holes is 1.01 eV above one group's measured value. In the check's HfO₂ on 4H-SiC, the insulator's conduction edge over the channel's valence edge is 0.23 eV above one group's measured value, and the barrier for holes is 0.57 eV above one group's measured value. This design may miss by another amount.", "quench_ps": 13.8, "partly_crystallised": false, "strongest_bragg_peak_of_the_cations": 0.273, "barriers_ev": {"electrons": -0.06, "holes": 2.056}, "r2scan_gap_at_one_k_point_ev": 1.745, "largest_force_left_ev_angstrom": 0.041, "structure_from_learned_potential": {"lattice_angstrom": [[9.228, 5.328, 0.0], [-9.228, 5.328, 0.0], [0.0, 0.0, 43.713]], "sites_fractional": [["Si", 0.9992, 0.5014, 0.6268], ["Si", 0.1638, 0.832, 0.6258], ["Si", 0.995, 0.9984, 0.6262], ["Si", 0.1617, 0.3324, 0.6259], ["Si", 0.3263, 0.6653, 0.6269], ["Si", 0.3318, 0.1697, 0.6263], ["Si", 0.4927, 0.4988, 0.6268], ["Si", 0.6627, 0.8336, 0.6258], ["Si", 0.4969, 0.998, 0.6288], ["Si", 0.6618, 0.334, 0.6276], ["Si", 0.8264, 0.6644, 0.6281], ["Si", 0.8332, 0.1673, 0.6273], ["C", 0.1633, 0.6666, 0.611], ["C", 0.3323, 0.0015, 0.6134], ["C", 0.1633, 0.1654, 0.6123], ["C", 0.3289, 0.4992, 0.6124], ["C", 0.4955, 0.833, 0.6129], ["C", 0.4975, 0.3356, 0.6121], ["C", 0.661, 0.6647, 0.6124], ["C", 0.8297, 0.9998, 0.612], ["C", 0.6639, 0.1662, 0.6142], ["C", 0.83, 0.4994, 0.6136], ["C", 0.9952, 0.8313, 0.6132], ["C", 0.9969, 0.3337, 0.6122], ["Si", 0.1661, 0.6665, 0.5689], ["Si", 0.3336, 0.0003, 0.5697], ["Si", 0.1661, 0.1664, 0.5692], ["Si", 0.3328, 0.5, 0.5693], ["Si", 0.499, 0.8335, 0.5696], ["Si", 0.4999, 0.3342, 0.5692], ["Si", 0.6655, 0.6659, 0.5694], ["Si", 0.8327, 0.0001, 0.5691], ["Si", 0.666, 0.1664, 0.5701], ["Si", 0.8327, 0.5, 0.5699], ["Si", 0.9988, 0.8325, 0.5696], ["Si", 0.9994, 0.3335, 0.5693], ["C", 0.1667, 0.5, 0.555], ["C", 0.3333, 0.8333, 0.555], ["C", 0.1667, 1.0, 0.555], ["C", 0.3333, 0.3333, 0.555], ["C", 0.5, 0.6667, 0.555], ["C", 0.5, 0.1667, 0.555], ["C", 0.6667, 0.5, 0.555], ["C", 0.8333, 0.8333, 0.555], ["C", 0.6667, 1.0, 0.555], ["C", 0.8333, 0.3333, 0.555], ["C", 0.0, 0.6667, 0.555], ["C", 0.0, 0.1667, 0.555], ["Si", 0.1667, 0.5, 0.5117], ["Si", 0.3333, 0.8333, 0.5117], ["Si", 0.1667, 1.0, 0.5117], ["Si", 0.3333, 0.3333, 0.5117], ["Si", 0.5, 0.6667, 0.5117], ["Si", 0.5, 0.1667, 0.5117], ["Si", 0.6667, 0.5, 0.5117], ["Si", 0.8333, 0.8333, 0.5117], ["Si", 0.6667, 1.0, 0.5117], ["Si", 0.8333, 0.3333, 0.5117], ["Si", 0.0, 0.6667, 0.5117], ["Si", 0.0, 0.1667, 0.5117], ["C", 0.1667, 0.6667, 0.4973], ["C", 0.3333, 0.0, 0.4973], ["C", 0.1667, 0.1667, 0.4973], ["C", 0.3333, 0.5, 0.4973], ["C", 0.5, 0.8333, 0.4973], ["C", 0.5, 0.3333, 0.4973], ["C", 0.6667, 0.6667, 0.4973], ["C", 0.8333, 0.0, 0.4973], ["C", 0.6667, 0.1667, 0.4973], ["C", 0.8333, 0.5, 0.4973], ["C", 0.0, 0.8333, 0.4973], ["C", 0.0, 0.3333, 0.4973], ["Si", 0.1667, 0.6667, 0.4541], ["Si", 0.3333, 0.0, 0.4541], ["Si", 0.1667, 0.1667, 0.4541], ["Si", 0.3333, 0.5, 0.4541], ["Si", 0.5, 0.8333, 0.4541], ["Si", 0.5, 0.3333, 0.4541], ["Si", 0.6667, 0.6667, 0.4541], ["Si", 0.8333, 0.0, 0.4541], ["Si", 0.6667, 0.1667, 0.4541], ["Si", 0.8333, 0.5, 0.4541], ["Si", 0.0, 0.8333, 0.4541], ["Si", 0.0, 0.3333, 0.4541], ["C", 1.0, 0.5, 0.4398], ["C", 0.1667, 0.8333, 0.4398], ["C", 0.0, 0.0, 0.4398], ["C", 0.1667, 0.3333, 0.4398], ["C", 0.3333, 0.6667, 0.4398], ["C", 0.3333, 0.1667, 0.4398], ["C", 0.5, 0.5, 0.4398], ["C", 0.6667, 0.8333, 0.4398], ["C", 0.5, 1.0, 0.4398], ["C", 0.6667, 0.3333, 0.4398], ["C", 0.8333, 0.6667, 0.4398], ["C", 0.8333, 0.1667, 0.4398], ["Si", 1.0, 0.5, 0.3965], ["Si", 0.1667, 0.8333, 0.3965], ["Si", 0.0, 0.0, 0.3965], ["Si", 0.1667, 0.3333, 0.3965], ["Si", 0.3333, 0.6667, 0.3965], ["Si", 0.3333, 0.1667, 0.3965], ["Si", 0.5, 0.5, 0.3965], ["Si", 0.6667, 0.8333, 0.3965], ["Si", 0.5, 1.0, 0.3965], ["Si", 0.6667, 0.3333, 0.3965], ["Si", 0.8333, 0.6667, 0.3965], ["Si", 0.8333, 0.1667, 0.3965], ["C", 0.1667, 0.6667, 0.3821], ["C", 0.3333, 0.0, 0.3821], ["C", 0.1667, 0.1667, 0.3821], ["C", 0.3333, 0.5, 0.3821], ["C", 0.5, 0.8333, 0.3821], ["C", 0.5, 0.3333, 0.3821], ["C", 0.6667, 0.6667, 0.3821], ["C", 0.8333, 0.0, 0.3821], ["C", 0.6667, 0.1667, 0.3821], ["C", 0.8333, 0.5, 0.3821], ["C", 0.0, 0.8333, 0.3821], ["C", 0.0, 0.3333, 0.3821], ["H", 0.1667, 0.6667, 0.3576], ["H", 0.3333, 0.0, 0.3576], ["H", 0.1667, 0.1667, 0.3576], ["H", 0.3333, 0.5, 0.3576], ["H", 0.5, 0.8333, 0.3576], ["H", 0.5, 0.3333, 0.3576], ["H", 0.6667, 0.6667, 0.3576], ["H", 0.8333, 0.0, 0.3576], ["H", 0.6667, 0.1667, 0.3576], ["H", 0.8333, 0.5, 0.3576], ["H", 0.0, 0.8333, 0.3576], ["H", 0.0, 0.3333, 0.3576], ["Si", 0.9999, 0.5002, 0.0008], ["Si", 0.1678, 0.838, 0.999], ["Si", 0.002, 0.0035, 0.9991], ["Si", 0.1673, 0.3383, 0.9993], ["Si", 0.3377, 0.6709, 0.9997], ["Si", 0.3364, 0.1705, 0.9992], ["Si", 0.4981, 0.5005, 0.9997], ["Si", 0.6687, 0.8394, 0.9997], ["Si", 0.4998, 0.0003, 0.0002], ["Si", 0.6647, 0.3378, 0.0002], ["Si", 0.838, 0.6757, 0.0014], ["Si", 0.8352, 0.1702, 0.9997], ["C", 0.1685, 0.6694, 0.0131], ["C", 0.3343, 0.0032, 0.0139], ["C", 0.1688, 0.1712, 0.0131], ["C", 0.3337, 0.5029, 0.0142], ["C", 0.5014, 0.8355, 0.0151], ["C", 0.4998, 0.3362, 0.0149], ["C", 0.6665, 0.6695, 0.0133], ["C", 0.8354, 0.0035, 0.014], ["C", 0.6669, 0.1702, 0.0134], ["C", 0.834, 0.5039, 0.0144], ["C", 0.0032, 0.8388, 0.0152], ["C", 0.0013, 0.3355, 0.015], ["Si", 0.1672, 0.6674, 0.0571], ["Si", 0.3333, 0.0006, 0.0572], ["Si", 0.167, 0.1675, 0.0569], ["Si", 0.3333, 0.5004, 0.0575], ["Si", 0.5001, 0.8335, 0.0577], ["Si", 0.4997, 0.3336, 0.0577], ["Si", 0.6664, 0.6672, 0.0572], ["Si", 0.8337, 0.0005, 0.0573], ["Si", 0.6666, 0.1672, 0.0572], ["Si", 0.8334, 0.5005, 0.0576], ["Si", 0.0008, 0.8345, 0.0578], ["Si", 0.0004, 0.3335, 0.0577], ["C", 0.1667, 0.5, 0.0719], ["C", 0.3333, 0.8333, 0.0719], ["C", 0.1667, 1.0, 0.0719], ["C", 0.3333, 0.3333, 0.0719], ["C", 0.5, 0.6667, 0.0719], ["C", 0.5, 0.1667, 0.0719], ["C", 0.6667, 0.5, 0.0719], ["C", 0.8333, 0.8333, 0.0719], ["C", 0.6667, 1.0, 0.0719], ["C", 0.8333, 0.3333, 0.0719], ["C", 0.0, 0.6667, 0.0719], ["C", 0.0, 0.1667, 0.0719], ["Si", 0.1667, 0.5, 0.1152], ["Si", 0.3333, 0.8333, 0.1152], ["Si", 0.1667, 1.0, 0.1152], ["Si", 0.3333, 0.3333, 0.1152], ["Si", 0.5, 0.6667, 0.1152], ["Si", 0.5, 0.1667, 0.1152], ["Si", 0.6667, 0.5, 0.1152], ["Si", 0.8333, 0.8333, 0.1152], ["Si", 0.6667, 1.0, 0.1152], ["Si", 0.8333, 0.3333, 0.1152], ["Si", 0.0, 0.6667, 0.1152], ["Si", 0.0, 0.1667, 0.1152], ["C", 0.1667, 0.6667, 0.1296], ["C", 0.3333, 0.0, 0.1296], ["C", 0.1667, 0.1667, 0.1296], ["C", 0.3333, 0.5, 0.1296], ["C", 0.5, 0.8333, 0.1296], ["C", 0.5, 0.3333, 0.1296], ["C", 0.6667, 0.6667, 0.1296], ["C", 0.8333, 0.0, 0.1296], ["C", 0.6667, 0.1667, 0.1296], ["C", 0.8333, 0.5, 0.1296], ["C", 0.0, 0.8333, 0.1296], ["C", 0.0, 0.3333, 0.1296], ["Si", 0.1667, 0.6667, 0.1728], ["Si", 0.3333, 0.0, 0.1728], ["Si", 0.1667, 0.1667, 0.1728], ["Si", 0.3333, 0.5, 0.1728], ["Si", 0.5, 0.8333, 0.1728], ["Si", 0.5, 0.3333, 0.1728], ["Si", 0.6667, 0.6667, 0.1728], ["Si", 0.8333, 0.0, 0.1728], ["Si", 0.6667, 0.1667, 0.1728], ["Si", 0.8333, 0.5, 0.1728], ["Si", 0.0, 0.8333, 0.1728], ["Si", 0.0, 0.3333, 0.1728], ["C", 1.0, 0.5, 0.1871], ["C", 0.1667, 0.8333, 0.1871], ["C", 0.0, 0.0, 0.1871], ["C", 0.1667, 0.3333, 0.1871], ["C", 0.3333, 0.6667, 0.1871], ["C", 0.3333, 0.1667, 0.1871], ["C", 0.5, 0.5, 0.1871], ["C", 0.6667, 0.8333, 0.1871], ["C", 0.5, 1.0, 0.1871], ["C", 0.6667, 0.3333, 0.1871], ["C", 0.8333, 0.6667, 0.1871], ["C", 0.8333, 0.1667, 0.1871], ["Si", 1.0, 0.5, 0.2304], ["Si", 0.1667, 0.8333, 0.2304], ["Si", 0.0, 0.0, 0.2304], ["Si", 0.1667, 0.3333, 0.2304], ["Si", 0.3333, 0.6667, 0.2304], ["Si", 0.3333, 0.1667, 0.2304], ["Si", 0.5, 0.5, 0.2304], ["Si", 0.6667, 0.8333, 0.2304], ["Si", 0.5, 1.0, 0.2304], ["Si", 0.6667, 0.3333, 0.2304], ["Si", 0.8333, 0.6667, 0.2304], ["Si", 0.8333, 0.1667, 0.2304], ["C", 0.1667, 0.6667, 0.2448], ["C", 0.3333, 0.0, 0.2448], ["C", 0.1667, 0.1667, 0.2448], ["C", 0.3333, 0.5, 0.2448], ["C", 0.5, 0.8333, 0.2448], ["C", 0.5, 0.3333, 0.2448], ["C", 0.6667, 0.6667, 0.2448], ["C", 0.8333, 0.0, 0.2448], ["C", 0.6667, 0.1667, 0.2448], ["C", 0.8333, 0.5, 0.2448], ["C", 0.0, 0.8333, 0.2448], ["C", 0.0, 0.3333, 0.2448], ["H", 0.1667, 0.6667, 0.2693], ["H", 0.3333, 0.0, 0.2693], ["H", 0.1667, 0.1667, 0.2693], ["H", 0.3333, 0.5, 0.2693], ["H", 0.5, 0.8333, 0.2693], ["H", 0.5, 0.3333, 0.2693], ["H", 0.6667, 0.6667, 0.2693], ["H", 0.8333, 0.0, 0.2693], ["H", 0.6667, 0.1667, 0.2693], ["H", 0.8333, 0.5, 0.2693], ["H", 0.0, 0.8333, 0.2693], ["H", 0.0, 0.3333, 0.2693], ["O", 0.7024, 0.2501, 0.8498], ["O", 0.4237, 0.3205, 0.7187], ["O", 0.6646, 0.8505, 0.9621], ["O", 0.8655, 0.0925, 0.8367], ["O", 0.2678, 0.8723, 0.8853], ["O", 0.0232, 0.4426, 0.8592], ["O", 0.1626, 0.8446, 0.9622], ["Ti", 0.1144, 0.3829, 0.7614], ["Hf", 0.9254, 0.007, 0.8779], ["O", 0.8016, 0.6598, 0.665], ["Ti", 0.3384, 0.5086, 0.9324], ["O", 0.0055, 0.6688, 0.9122], ["Ti", 0.1588, 0.8731, 0.7746], ["O", 0.5003, 0.6637, 0.9136], ["O", 0.6432, 0.204, 0.7832], ["O", 0.0674, 0.7283, 0.847], ["O", 0.5314, 0.706, 0.7234], ["O", 0.0991, 0.9404, 0.7425], ["O", 0.025, 0.6691, 0.715], ["O", 0.772, 0.4401, 0.7397], ["O", 0.1322, 0.5513, 0.7592], ["Hf", 0.8858, 0.6544, 0.8223], ["O", 0.0307, 0.302, 0.8014], ["Ti", 0.4628, 0.9637, 0.7087], ["O", 0.3574, 0.3694, 0.9129], ["O", 0.8555, 0.8112, 0.84], ["O", 0.8242, 0.997, 0.7161], ["O", 0.3578, 0.6761, 0.9616], ["Ti", 0.7531, 0.2666, 0.745], ["O", 0.3215, 0.4977, 0.7793], ["Hf", 0.6484, 0.6755, 0.6888], ["O", 0.6993, 0.8777, 0.8719], ["O", 0.853, 0.1681, 0.6645], ["O", 0.849, 0.1824, 0.9629], ["O", 0.8378, 0.9487, 0.7861], ["O", 0.1582, 0.327, 0.6634], ["O", 0.479, 0.4844, 0.9623], ["Hf", 0.0285, 0.8665, 0.9328], ["O", 0.6599, 0.8283, 0.6632], ["Hf", 0.6403, 0.3472, 0.8153], ["Hf", 0.0286, 0.1036, 0.8061], ["O", 0.1663, 0.822, 0.6631], ["O", 0.6233, 0.1704, 0.7147], ["O", 0.2564, 0.4699, 0.722], ["O", 0.1083, 0.1041, 0.8473], ["O", 0.9596, 0.1706, 0.9023], ["O", 0.1683, 0.2027, 0.7698], ["O", 0.5551, 0.9364, 0.8268], ["Ti", 0.2428, 0.1293, 0.7416], ["O", 0.4802, 0.5007, 0.6661], ["O", 0.4957, 0.9937, 0.6668], ["Hf", 0.3603, 0.679, 0.7534], ["O", 0.5652, 0.739, 0.7853], ["O", 0.0059, 0.9974, 0.9621], ["O", 0.5568, 0.6436, 0.8423], ["Hf", 0.9874, 0.3151, 0.9321], ["O", 0.8693, 0.4453, 0.8111], ["Hf", 0.6941, 0.8628, 0.8252], ["Ti", 0.4765, 0.3225, 0.9342], ["O", 0.775, 0.7211, 0.729], ["O", 0.4962, 0.9802, 0.9631], ["O", 0.2965, 0.8058, 0.7814], ["O", 0.6871, 0.5455, 0.7952], ["Ti", 0.1565, 0.6748, 0.685], ["O", 0.1062, 0.9413, 0.807], ["O", 0.8415, 0.8138, 0.9067], ["Ti", 0.4921, 0.2322, 0.6924], ["O", 0.1754, 0.5066, 0.9132], ["O", 0.3558, 0.1851, 0.9617], ["O", 0.5492, 0.937, 0.7507], ["O", 0.9258, 0.2736, 0.7416], ["O", 0.8334, 0.3631, 0.9101], ["Ti", 0.8865, 0.6364, 0.7398], ["O", 0.7219, 0.5031, 0.8541], ["O", 0.1462, 0.1867, 0.7105], ["O", 0.6592, 0.3579, 0.9627], ["Hf", 0.1823, 0.9547, 0.8535], ["O", 0.0146, 0.5158, 0.6639], ["Ti", 0.2911, 0.3675, 0.6953], ["O", 0.3081, 0.6596, 0.6636], ["Hf", 0.6565, 0.674, 0.8857], ["O", 0.6708, 0.5003, 0.9114], ["O", 0.1039, 0.9858, 0.8949], ["Hf", 0.7055, 0.8613, 0.7489], ["O", 0.3466, 0.1927, 0.6636], ["Hf", 0.1435, 0.6402, 0.8818], ["Ti", 0.6864, 0.3477, 0.8844], ["O", 0.9866, 0.0029, 0.6636], ["O", 0.9722, 0.6971, 0.7782], ["Hf", 0.4689, 0.9986, 0.7931], ["O", 0.9827, 0.4846, 0.9632], ["O", 0.3789, 0.0163, 0.8352], ["O", 0.641, 0.3324, 0.6648], ["O", 0.8538, 0.6891, 0.9635], ["Hf", 0.4881, 0.5242, 0.805], ["Ti", 0.439, 0.8969, 0.8668], ["Ti", 0.5177, 0.8486, 0.9401], ["O", 0.3552, 0.0489, 0.7112], ["Hf", 0.8409, 0.5241, 0.9387], ["O", 0.3386, 0.0651, 0.7708], ["Ti", 0.9588, 0.1175, 0.6899], ["Ti", 0.909, 0.3173, 0.8327], ["O", 0.1658, 0.3556, 0.9614], ["O", 0.5148, 0.2298, 0.9013], ["O", 0.5318, 0.9354, 0.9037], ["O", 0.3393, 0.706, 0.8623], ["O", 0.4474, 0.3287, 0.817], ["O", 0.3146, 0.7753, 0.7164]]}, "structure_after_r2scan": {"lattice_angstrom": [[9.228, 5.328, 0.0], [-9.228, 5.328, 0.0], [0.0, 0.0, 43.713]], "sites_fractional": [["Si", 0.0003, 0.4996, 0.6268], ["Si", 0.1646, 0.83, 0.626], ["Si", 0.9963, 0.9965, 0.6261], ["Si", 0.1636, 0.3305, 0.6264], ["Si", 0.3278, 0.6637, 0.6267], ["Si", 0.3327, 0.1666, 0.6263], ["Si", 0.4945, 0.4965, 0.6269], ["Si", 0.6634, 0.831, 0.6262], ["Si", 0.4986, 0.9969, 0.6283], ["Si", 0.6639, 0.3317, 0.6275], ["Si", 0.8289, 0.6631, 0.6278], ["Si", 0.8354, 0.1652, 0.6278], ["C", 0.1643, 0.6652, 0.6111], ["C", 0.3329, 0.9992, 0.6133], ["C", 0.1647, 0.164, 0.6125], ["C", 0.3304, 0.4976, 0.6127], ["C", 0.4969, 0.8315, 0.613], ["C", 0.4988, 0.3331, 0.6123], ["C", 0.6626, 0.6632, 0.6126], ["C", 0.8306, 0.9977, 0.6123], ["C", 0.6663, 0.1648, 0.6142], ["C", 0.8313, 0.4977, 0.6136], ["C", 0.997, 0.8301, 0.6131], ["C", 0.9986, 0.3321, 0.6127], ["Si", 0.1662, 0.6662, 0.5689], ["Si", 0.3335, 0.9998, 0.5696], ["Si", 0.1664, 0.1661, 0.5693], ["Si", 0.3328, 0.4996, 0.5694], ["Si", 0.4993, 0.8332, 0.5696], ["Si", 0.5, 0.3337, 0.5693], ["Si", 0.6657, 0.6656, 0.5694], ["Si", 0.8327, 0.9997, 0.5693], ["Si", 0.6668, 0.1661, 0.5701], ["Si", 0.8329, 0.4995, 0.5698], ["Si", 0.9991, 0.8324, 0.5696], ["Si", 0.9997, 0.3332, 0.5695], ["C", 0.1667, 0.5, 0.555], ["C", 0.3333, 0.8333, 0.555], ["C", 0.1667, 1.0, 0.555], ["C", 0.3333, 0.3333, 0.555], ["C", 0.5, 0.6667, 0.555], ["C", 0.5, 0.1667, 0.555], ["C", 0.6667, 0.5, 0.555], ["C", 0.8333, 0.8333, 0.555], ["C", 0.6667, 1.0, 0.555], ["C", 0.8333, 0.3333, 0.555], ["C", 0.0, 0.6667, 0.555], ["C", 0.0, 0.1667, 0.555], ["Si", 0.1667, 0.5, 0.5117], ["Si", 0.3333, 0.8333, 0.5117], ["Si", 0.1667, 1.0, 0.5117], ["Si", 0.3333, 0.3333, 0.5117], ["Si", 0.5, 0.6667, 0.5117], ["Si", 0.5, 0.1667, 0.5117], ["Si", 0.6667, 0.5, 0.5117], ["Si", 0.8333, 0.8333, 0.5117], ["Si", 0.6667, 1.0, 0.5117], ["Si", 0.8333, 0.3333, 0.5117], ["Si", 0.0, 0.6667, 0.5117], ["Si", 0.0, 0.1667, 0.5117], ["C", 0.1667, 0.6667, 0.4973], ["C", 0.3333, 0.0, 0.4973], ["C", 0.1667, 0.1667, 0.4973], ["C", 0.3333, 0.5, 0.4973], ["C", 0.5, 0.8333, 0.4973], ["C", 0.5, 0.3333, 0.4973], ["C", 0.6667, 0.6667, 0.4973], ["C", 0.8333, 0.0, 0.4973], ["C", 0.6667, 0.1667, 0.4973], ["C", 0.8333, 0.5, 0.4973], ["C", 0.0, 0.8333, 0.4973], ["C", 0.0, 0.3333, 0.4973], ["Si", 0.1667, 0.6667, 0.4541], ["Si", 0.3333, 0.0, 0.4541], ["Si", 0.1667, 0.1667, 0.4541], ["Si", 0.3333, 0.5, 0.4541], ["Si", 0.5, 0.8333, 0.4541], ["Si", 0.5, 0.3333, 0.4541], ["Si", 0.6667, 0.6667, 0.4541], ["Si", 0.8333, 0.0, 0.4541], ["Si", 0.6667, 0.1667, 0.4541], ["Si", 0.8333, 0.5, 0.4541], ["Si", 0.0, 0.8333, 0.4541], ["Si", 0.0, 0.3333, 0.4541], ["C", 1.0, 0.5, 0.4398], ["C", 0.1667, 0.8333, 0.4398], ["C", 0.0, 0.0, 0.4398], ["C", 0.1667, 0.3333, 0.4398], ["C", 0.3333, 0.6667, 0.4398], ["C", 0.3333, 0.1667, 0.4398], ["C", 0.5, 0.5, 0.4398], ["C", 0.6667, 0.8333, 0.4398], ["C", 0.5, 1.0, 0.4398], ["C", 0.6667, 0.3333, 0.4398], ["C", 0.8333, 0.6667, 0.4398], ["C", 0.8333, 0.1667, 0.4398], ["Si", 1.0, 0.5, 0.3965], ["Si", 0.1667, 0.8333, 0.3965], ["Si", 0.0, 0.0, 0.3965], ["Si", 0.1667, 0.3333, 0.3965], ["Si", 0.3333, 0.6667, 0.3965], ["Si", 0.3333, 0.1667, 0.3965], ["Si", 0.5, 0.5, 0.3965], ["Si", 0.6667, 0.8333, 0.3965], ["Si", 0.5, 1.0, 0.3965], ["Si", 0.6667, 0.3333, 0.3965], ["Si", 0.8333, 0.6667, 0.3965], ["Si", 0.8333, 0.1667, 0.3965], ["C", 0.1667, 0.6667, 0.3821], ["C", 0.3333, 0.0, 0.3821], ["C", 0.1667, 0.1667, 0.3821], ["C", 0.3333, 0.5, 0.3821], ["C", 0.5, 0.8333, 0.3821], ["C", 0.5, 0.3333, 0.3821], ["C", 0.6667, 0.6667, 0.3821], ["C", 0.8333, 0.0, 0.3821], ["C", 0.6667, 0.1667, 0.3821], ["C", 0.8333, 0.5, 0.3821], ["C", 0.0, 0.8333, 0.3821], ["C", 0.0, 0.3333, 0.3821], ["H", 0.1667, 0.6667, 0.3576], ["H", 0.3333, 0.0, 0.3576], ["H", 0.1667, 0.1667, 0.3576], ["H", 0.3333, 0.5, 0.3576], ["H", 0.5, 0.8333, 0.3576], ["H", 0.5, 0.3333, 0.3576], ["H", 0.6667, 0.6667, 0.3576], ["H", 0.8333, 0.0, 0.3576], ["H", 0.6667, 0.1667, 0.3576], ["H", 0.8333, 0.5, 0.3576], ["H", 0.0, 0.8333, 0.3576], ["H", 0.0, 0.3333, 0.3576], ["Si", 0.0001, 0.4975, 0.0007], ["Si", 0.169, 0.8355, 0.9994], ["Si", 0.0028, 0.0008, 0.9992], ["Si", 0.1683, 0.3363, 0.9998], ["Si", 0.338, 0.6691, 0.0], ["Si", 0.3374, 0.1686, 0.9994], ["Si", 0.499, 0.4985, 1.0], ["Si", 0.6694, 0.8377, 0.9999], ["Si", 0.5003, 0.9987, 0.0003], ["Si", 0.6655, 0.3361, 0.0002], ["Si", 0.8391, 0.6727, 0.0011], ["Si", 0.8362, 0.168, 0.9999], ["C", 0.1685, 0.6669, 0.0132], ["C", 0.3352, 0.0016, 0.014], ["C", 0.1695, 0.1692, 0.013], ["C", 0.3346, 0.5015, 0.0143], ["C", 0.502, 0.8342, 0.0152], ["C", 0.5007, 0.3345, 0.0149], ["C", 0.6678, 0.668, 0.013], ["C", 0.8363, 0.0016, 0.0141], ["C", 0.6678, 0.1687, 0.0132], ["C", 0.8346, 0.5019, 0.0144], ["C", 0.0036, 0.8364, 0.0151], ["C", 0.002, 0.3336, 0.015], ["Si", 0.1671, 0.6666, 0.0571], ["Si", 0.3335, 0.0003, 0.0573], ["Si", 0.1671, 0.167, 0.057], ["Si", 0.3333, 0.5001, 0.0575], ["Si", 0.5002, 0.8333, 0.0578], ["Si", 0.4998, 0.3332, 0.0577], ["Si", 0.6666, 0.6669, 0.0572], ["Si", 0.8339, 0.0001, 0.0573], ["Si", 0.6667, 0.1669, 0.0571], ["Si", 0.8334, 0.5002, 0.0576], ["Si", 0.0007, 0.834, 0.0577], ["Si", 0.0005, 0.3332, 0.0577], ["C", 0.1667, 0.5, 0.0719], ["C", 0.3333, 0.8333, 0.0719], ["C", 0.1667, 1.0, 0.0719], ["C", 0.3333, 0.3333, 0.0719], ["C", 0.5, 0.6667, 0.0719], ["C", 0.5, 0.1667, 0.0719], ["C", 0.6667, 0.5, 0.0719], ["C", 0.8333, 0.8333, 0.0719], ["C", 0.6667, 1.0, 0.0719], ["C", 0.8333, 0.3333, 0.0719], ["C", 0.0, 0.6667, 0.0719], ["C", 0.0, 0.1667, 0.0719], ["Si", 0.1667, 0.5, 0.1152], ["Si", 0.3333, 0.8333, 0.1152], ["Si", 0.1667, 1.0, 0.1152], ["Si", 0.3333, 0.3333, 0.1152], ["Si", 0.5, 0.6667, 0.1152], ["Si", 0.5, 0.1667, 0.1152], ["Si", 0.6667, 0.5, 0.1152], ["Si", 0.8333, 0.8333, 0.1152], ["Si", 0.6667, 1.0, 0.1152], ["Si", 0.8333, 0.3333, 0.1152], ["Si", 0.0, 0.6667, 0.1152], ["Si", 0.0, 0.1667, 0.1152], ["C", 0.1667, 0.6667, 0.1296], ["C", 0.3333, 0.0, 0.1296], ["C", 0.1667, 0.1667, 0.1296], ["C", 0.3333, 0.5, 0.1296], ["C", 0.5, 0.8333, 0.1296], ["C", 0.5, 0.3333, 0.1296], ["C", 0.6667, 0.6667, 0.1296], ["C", 0.8333, 0.0, 0.1296], ["C", 0.6667, 0.1667, 0.1296], ["C", 0.8333, 0.5, 0.1296], ["C", 0.0, 0.8333, 0.1296], ["C", 0.0, 0.3333, 0.1296], ["Si", 0.1667, 0.6667, 0.1728], ["Si", 0.3333, 0.0, 0.1728], ["Si", 0.1667, 0.1667, 0.1728], ["Si", 0.3333, 0.5, 0.1728], ["Si", 0.5, 0.8333, 0.1728], ["Si", 0.5, 0.3333, 0.1728], ["Si", 0.6667, 0.6667, 0.1728], ["Si", 0.8333, 0.0, 0.1728], ["Si", 0.6667, 0.1667, 0.1728], ["Si", 0.8333, 0.5, 0.1728], ["Si", 0.0, 0.8333, 0.1728], ["Si", 0.0, 0.3333, 0.1728], ["C", 1.0, 0.5, 0.1871], ["C", 0.1667, 0.8333, 0.1871], ["C", 0.0, 0.0, 0.1871], ["C", 0.1667, 0.3333, 0.1871], ["C", 0.3333, 0.6667, 0.1871], ["C", 0.3333, 0.1667, 0.1871], ["C", 0.5, 0.5, 0.1871], ["C", 0.6667, 0.8333, 0.1871], ["C", 0.5, 1.0, 0.1871], ["C", 0.6667, 0.3333, 0.1871], ["C", 0.8333, 0.6667, 0.1871], ["C", 0.8333, 0.1667, 0.1871], ["Si", 1.0, 0.5, 0.2304], ["Si", 0.1667, 0.8333, 0.2304], ["Si", 0.0, 0.0, 0.2304], ["Si", 0.1667, 0.3333, 0.2304], ["Si", 0.3333, 0.6667, 0.2304], ["Si", 0.3333, 0.1667, 0.2304], ["Si", 0.5, 0.5, 0.2304], ["Si", 0.6667, 0.8333, 0.2304], ["Si", 0.5, 1.0, 0.2304], ["Si", 0.6667, 0.3333, 0.2304], ["Si", 0.8333, 0.6667, 0.2304], ["Si", 0.8333, 0.1667, 0.2304], ["C", 0.1667, 0.6667, 0.2448], ["C", 0.3333, 0.0, 0.2448], ["C", 0.1667, 0.1667, 0.2448], ["C", 0.3333, 0.5, 0.2448], ["C", 0.5, 0.8333, 0.2448], ["C", 0.5, 0.3333, 0.2448], ["C", 0.6667, 0.6667, 0.2448], ["C", 0.8333, 0.0, 0.2448], ["C", 0.6667, 0.1667, 0.2448], ["C", 0.8333, 0.5, 0.2448], ["C", 0.0, 0.8333, 0.2448], ["C", 0.0, 0.3333, 0.2448], ["H", 0.1667, 0.6667, 0.2693], ["H", 0.3333, 0.0, 0.2693], ["H", 0.1667, 0.1667, 0.2693], ["H", 0.3333, 0.5, 0.2693], ["H", 0.5, 0.8333, 0.2693], ["H", 0.5, 0.3333, 0.2693], ["H", 0.6667, 0.6667, 0.2693], ["H", 0.8333, 0.0, 0.2693], ["H", 0.6667, 0.1667, 0.2693], ["H", 0.8333, 0.5, 0.2693], ["H", 0.0, 0.8333, 0.2693], ["H", 0.0, 0.3333, 0.2693], ["O", 0.7094, 0.2322, 0.8496], ["O", 0.4306, 0.2994, 0.7183], ["O", 0.6651, 0.8485, 0.9623], ["O", 0.8757, 0.0794, 0.8368], ["O", 0.2761, 0.8627, 0.8853], ["O", 0.0323, 0.4324, 0.8589], ["O", 0.1662, 0.8396, 0.9625], ["Ti", 0.1248, 0.3655, 0.7616], ["Hf", 0.9344, 0.9993, 0.8781], ["O", 0.8089, 0.6576, 0.6649], ["Ti", 0.3393, 0.5012, 0.9335], ["O", 0.0112, 0.6618, 0.912], ["Ti", 0.1655, 0.8576, 0.7743], ["O", 0.4995, 0.6636, 0.9151], ["O", 0.6526, 0.1851, 0.7826], ["O", 0.076, 0.7159, 0.8466], ["O", 0.5383, 0.6904, 0.7239], ["O", 0.1067, 0.9269, 0.7426], ["O", 0.0338, 0.6584, 0.7171], ["O", 0.7789, 0.4221, 0.7405], ["O", 0.1413, 0.5333, 0.759], ["Hf", 0.8913, 0.6383, 0.8231], ["O", 0.0411, 0.2874, 0.8014], ["Ti", 0.4684, 0.9464, 0.7084], ["O", 0.3644, 0.3684, 0.9127], ["O", 0.87, 0.8032, 0.8389], ["O", 0.8255, 0.9817, 0.7157], ["O", 0.3587, 0.6734, 0.962], ["Ti", 0.7622, 0.249, 0.7445], ["O", 0.3314, 0.4842, 0.7804], ["Hf", 0.6541, 0.6685, 0.6882], ["O", 0.7073, 0.8687, 0.8717], ["O", 0.8567, 0.1632, 0.6651], ["O", 0.851, 0.1769, 0.9629], ["O", 0.847, 0.9395, 0.7859], ["O", 0.1635, 0.3227, 0.664], ["O", 0.4803, 0.4805, 0.9624], ["Hf", 0.0326, 0.8603, 0.9335], ["O", 0.6575, 0.8209, 0.6637], ["Hf", 0.6496, 0.3296, 0.8145], ["Hf", 0.0389, 0.0894, 0.8061], ["O", 0.1657, 0.8175, 0.6635], ["O", 0.6294, 0.1534, 0.7149], ["O", 0.2697, 0.4525, 0.7228], ["O", 0.119, 0.0943, 0.8474], ["O", 0.9671, 0.161, 0.903], ["O", 0.1792, 0.1893, 0.7698], ["O", 0.5617, 0.9182, 0.8262], ["Ti", 0.2527, 0.1144, 0.7414], ["O", 0.4848, 0.4954, 0.6662], ["O", 0.4978, 0.9969, 0.6664], ["Hf", 0.3685, 0.6619, 0.7533], ["O", 0.5789, 0.7221, 0.7861], ["O", 0.0085, 0.9923, 0.9621], ["O", 0.5698, 0.6281, 0.8439], ["Hf", 0.9896, 0.3068, 0.9324], ["O", 0.8787, 0.427, 0.8102], ["Hf", 0.705, 0.8492, 0.8252], ["Ti", 0.4813, 0.3168, 0.9344], ["O", 0.78, 0.7049, 0.7293], ["O", 0.4963, 0.9788, 0.9631], ["O", 0.3018, 0.7894, 0.7813], ["O", 0.6936, 0.5275, 0.7952], ["Ti", 0.1585, 0.6696, 0.6847], ["O", 0.118, 0.9307, 0.8067], ["O", 0.844, 0.8067, 0.9077], ["Ti", 0.4965, 0.2113, 0.6911], ["O", 0.1778, 0.4986, 0.9136], ["O", 0.3582, 0.1819, 0.9617], ["O", 0.5531, 0.9162, 0.751], ["O", 0.936, 0.2568, 0.7409], ["O", 0.8369, 0.3539, 0.91], ["Ti", 0.8895, 0.6194, 0.7408], ["O", 0.7371, 0.4837, 0.853], ["O", 0.1506, 0.1711, 0.7106], ["O", 0.6607, 0.3559, 0.9624], ["Hf", 0.1902, 0.9432, 0.8532], ["O", 0.0154, 0.5122, 0.6641], ["Ti", 0.2962, 0.3485, 0.6949], ["O", 0.3107, 0.6592, 0.6636], ["Hf", 0.6532, 0.6687, 0.8887], ["O", 0.674, 0.4928, 0.9101], ["O", 0.1079, 0.9711, 0.8946], ["Hf", 0.7152, 0.8458, 0.7492], ["O", 0.3475, 0.1836, 0.6639], ["Hf", 0.151, 0.6316, 0.8819], ["Ti", 0.6911, 0.3328, 0.8837], ["O", 0.9887, 0.9981, 0.6636], ["O", 0.9764, 0.6844, 0.7788], ["Hf", 0.4759, 0.9807, 0.7927], ["O", 0.9815, 0.4775, 0.9631], ["O", 0.3879, 0.0026, 0.8349], ["O", 0.6448, 0.3256, 0.665], ["O", 0.8575, 0.682, 0.9632], ["Hf", 0.4974, 0.5094, 0.8063], ["Ti", 0.448, 0.8879, 0.8665], ["Ti", 0.5185, 0.8471, 0.9406], ["O", 0.3596, 0.029, 0.7118], ["Hf", 0.8441, 0.5187, 0.9377], ["O", 0.3464, 0.0511, 0.771], ["Ti", 0.9614, 0.1099, 0.6903], ["Ti", 0.9193, 0.3043, 0.8325], ["O", 0.1688, 0.3528, 0.9617], ["O", 0.52, 0.2223, 0.902], ["O", 0.5413, 0.9331, 0.9034], ["O", 0.3478, 0.6961, 0.8628], ["O", 0.459, 0.3144, 0.8184], ["O", 0.32, 0.7602, 0.7168]]}, "definitions": "The barrier for holes is the channel's valence edge less the insulator's, and that for electrons is the insulator's conduction edge less the channel's. By our own rule, the glass's valence edge passes over one filled level for every 20 anions, which in oxides usually puts it 0.2 to 0.7 eV under the highest, and with nitrogen can put it further. Its conduction edge passes over up to as many empty levels that are spread over fewer than ten atoms.", "run_times": ["r²SCAN and HSE06 on the channel's crystal (8 atoms): 8 s on 16 vCPUs (Intel Xeon).", "melt, quench and vibrations of the glass with PET-MAD, 6 runs (102 atoms): 2,140 to 2,190 s each on 4 vCPUs (AMD EPYC).", "r²SCAN relaxation of the glass in the DFT code, 6 runs (102 atoms): 198 to 529 s each on 16 vCPUs (AMD EPYC, Intel Xeon).", "levels of the glass in the DFT code, once with HSE06 and twice with dielectric-dependent PBE0, 6 runs (102 atoms): 435 to 1,007 s each on 16 vCPUs (AMD EPYC, Intel Xeon).", "melt and quench of the insulator on the channel with PET-MAD, 10 runs (276 atoms): 799 to 1,924 s each on 16 vCPUs (AMD EPYC, Intel Xeon).", "r²SCAN relaxation of the stack in the DFT code, 10 runs (372 atoms): 193 to 363 s each on 16 vCPUs (AMD EPYC, Intel Xeon)."]}